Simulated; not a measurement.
{"material": "amorphous SiO₂/largely crystalline HfO₂ with an oxide layer of 75% Ti and 25% Ta", "family": "dipole layers between amorphous silica and largely crystalline hafnia", "design": {"dopant": "Ti", "codopant": "Ta", "share": 25}, "added_cations_1e14_per_cm2": {"Ta": 1.81, "Ti": 5.44}, "method": "Learned potentials made this structure. NEP89 quenched the two films, and PET-MAD relaxed them, and then, with every mass set to 25 u, melted the middle of the stack at 5000 K, held it at 3200 K for 4.5 ps, cooled it to 1400 K in 9 ps and then to 100 K, and relaxed it. r²SCAN at 500 eV (PAW, Γ point, dipole correction) then relaxed it for up to 12 steps, towards 0.12 eV/Å. Atoms tagged 0 stayed where the potentials put them, and those tagged 2 moved as one body. The undoped stacks' and crystalline oxides' values were calculated beforehand in the DFT code, with the same PAW files. A threshold shift is the vacuum step of a blank, which is the same stack with a layer of HfO₂, less this stack's.", "check_against_measurements": "This method missed its check: for six elements, differences between mean shifts were 0.32 V off, where 0.25 was allowed and predicting no change gives 0.44. That supports a large change's direction, and not its size. The other quantities are unchecked. Measured with Ti alone, in other stacks: about +0.25 V for 1 nm of its oxide (Maeng et al., Applied Physics Letters 96, 082905, 2010).", "limits": "There is no silicon channel, gate metal or fixed charge, and the layer was put at the interface by hand. The potentials have no explicit long-range electrostatics. PET-MAD's energies favour large dipoles more than r²SCAN's do, so it probably exaggerates differences between layers. The slab's free faces can set its gap. The melt's height is fixed by an assumed volume for each oxide, which the added thickness mostly repeats.", "note": "This is one small glass. Its step scatters from glass to glass by 0.6 to 1.2 V, depending on the layer, so only the mean of many is a prediction. A state's shares are as the DFT code divides it among the atoms, and another division would give other shares.", "zero_of_the_shifts": "The blank only adds HfO₂ to HfO₂, which should shift nothing, yet its vacuum step lies 0.26 ± 0.05 V from that of the stack with no layer, for an unknown cause. So the zero of these shifts is unsure by about that much, and those from the blank were mostly more negative than the measured ones.", "threshold_shift_of_all_cells_V": {"mean": -0.002, "standard_error": 0.066, "cells": 128, "mean_from_the_stack_with_no_layer": 0.263}, "r2SCAN": {"vacuum_step_hafnia_less_silica_eV": -1.241, "slab_gap_eV": 3.115, "highest_filled_state_shares": {"Si": 0.0, "O": 0.96, "Hf": 0.04, "Ti": 0.0, "Ta": 0.0}, "lowest_empty_state_shares": {"Si": 0.02, "O": 0.21, "Hf": 0.0, "Ti": 0.77, "Ta": 0.0}, "threshold_shift_V": -0.285, "largest_force_left_eV_per_angstrom": 0.075, "dopants": {"Ta": {"effective_coordination_number": 5.23, "oxygen_bond_angstrom": 1.942, "share_of_its_oxygens_on_Si": 0.27, "share_of_its_oxygens_on_Hf": 0.45}, "Ti": {"effective_coordination_number": 4.1, "oxygen_bond_angstrom": 1.864, "share_of_its_oxygens_on_Si": 0.38, "share_of_its_oxygens_on_Hf": 0.46}}, "Si_O_Si_bridges": 41, "oxygens_on_one_Si": 14, "O_O_bonds": 0}, "structure_from_the_learned_potentials": {"cell_angstrom": [10.5, 10.5, 29.0], "elements": "Si Si O O Si O Si O Si Si O O O O O O Si O O Si O O Si O O O O O Si O O O O Si O O Si Si O O Si O Si Si O O Si Si O O O O O O Si O O O O O O O Si O O Si O Si Si O O Si O O O Hf Hf O Hf Hf O Hf Hf O O O O O O Hf O O O O O O O O O Hf Hf O O O Hf Hf O O O Hf O O O O Hf O Hf O O Hf Hf O Hf Hf Hf Hf O O O O O Hf O Hf O O O O O Hf O O O Hf O O O Ti O O Ti Ti O O Ta O Ti O Ti O O Ta O O O O O O Ti", "tags": "1010111100011110001000011011000000011001111000111010100111000110000100011122122211121221221112212221211211121222212111221211212111222211212111221111111111111111111111111", "positions_angstrom": [[10.008, 2.494, 13.871], [3.743, 7.962, 6.081], [10.0, 6.071, 12.434], [6.683, 7.696, 7.976], [2.71, 8.638, 12.486], [1.208, 7.79, 9.383], [5.443, 8.319, 11.06], [2.702, 5.597, 9.134], [7.82, 4.75, 7.134], [2.595, 2.684, 7.41], [5.491, 1.182, 6.247], [1.987, 10.042, 12.176], [4.94, 5.275, 12.646], [4.669, 0.29, 12.728], [5.889, 9.648, 10.206], [7.615, 5.301, 8.652], [2.109, 6.927, 8.39], [10.08, 1.79, 8.247], [6.043, 6.97, 10.334], [6.416, 6.373, 8.86], [4.412, 10.348, 8.209], [3.906, 3.559, 7.73], [4.159, 0.345, 6.673], [9.827, 8.465, 13.589], [6.088, 8.439, 12.535], [9.396, 4.462, 6.971], [2.667, 2.023, 12.234], [4.29, 1.248, 10.371], [6.806, 7.455, 6.364], [1.114, 6.364, 7.258], [6.284, 1.548, 8.744], [2.072, 2.208, 8.847], [2.573, 7.153, 5.229], [4.028, 4.717, 8.85], [5.128, 5.672, 8.198], [10.292, 3.53, 10.185], [10.079, 7.657, 9.457], [6.64, 1.864, 7.178], [7.368, 5.939, 6.109], [3.094, 4.499, 19.861], [1.396, 1.001, 12.001], [9.621, 3.763, 12.9], [10.368, 7.7, 12.288], [9.496, 8.738, 6.436], [3.752, 9.564, 5.781], [1.523, 3.654, 6.737], [4.236, 1.636, 11.928], [0.535, 2.233, 9.463], [4.735, 4.245, 10.233], [0.493, 5.216, 5.041], [7.289, 4.508, 11.338], [6.892, 3.44, 6.901], [0.137, 1.293, 12.989], [9.544, 8.254, 7.997], [1.056, 6.641, 5.666], [9.601, 6.131, 9.862], [9.769, 8.378, 10.906], [0.684, 1.079, 10.564], [3.296, 7.754, 7.645], [2.926, 1.389, 6.52], [8.011, 1.134, 6.781], [1.486, 7.594, 12.306], [3.89, 5.167, 13.882], [10.473, 7.84, 5.484], [5.292, 7.533, 5.748], [9.605, 1.288, 6.753], [10.063, 10.273, 6.371], [5.282, 0.434, 9.416], [0.107, 3.94, 6.033], [7.954, 8.522, 5.894], [10.096, 2.412, 5.644], [5.666, 4.249, 11.58], [4.056, 2.7, 18.598], [7.067, 3.987, 15.366], [1.93, 4.037, 22.142], [8.649, 0.536, 23.524], [1.379, 0.702, 16.656], [4.648, 7.542, 21.948], [3.403, 0.538, 23.533], [6.064, 2.288, 22.423], [5.658, 2.171, 16.809], [1.827, 8.714, 18.587], [1.031, 5.783, 17.247], [9.9, 4.04, 21.938], [8.651, 1.906, 19.6], [9.899, 0.539, 21.942], [4.699, 2.291, 23.9], [6.032, 9.348, 20.393], [4.648, 0.542, 21.946], [0.816, 5.788, 22.424], [0.336, 9.971, 17.868], [7.463, 7.732, 18.836], [8.201, 4.29, 18.018], [9.898, 7.539, 21.939], [1.929, 7.54, 22.144], [6.168, 10.476, 18.094], [9.947, 2.291, 23.898], [7.507, 9.289, 23.948], [7.506, 5.784, 23.953], [7.02, 8.505, 17.011], [6.064, 9.288, 22.426], [5.318, 4.789, 17.506], [4.176, 6.263, 15.03], [2.256, 2.288, 23.959], [9.249, 7.728, 19.842], [10.313, 0.59, 19.548], [2.338, 7.264, 17.074], [2.257, 9.289, 23.958], [0.654, 9.248, 20.285], [3.401, 7.538, 23.535], [7.178, 0.538, 22.132], [4.649, 4.045, 21.948], [1.928, 0.538, 22.145], [3.026, 9.732, 16.967], [0.816, 2.288, 22.427], [5.981, 2.342, 20.299], [5.267, 7.658, 19.63], [0.244, 7.25, 18.546], [9.948, 9.284, 23.898], [8.652, 7.534, 23.525], [1.977, 2.965, 18.877], [7.505, 2.286, 23.947], [7.047, 0.593, 19.814], [4.265, 0.758, 17.824], [0.815, 9.287, 22.427], [3.861, 8.037, 15.834], [7.179, 4.038, 22.133], [2.476, 4.278, 17.127], [3.253, 8.625, 14.011], [8.678, 9.842, 19.729], [7.175, 7.536, 22.14], [3.401, 4.038, 23.534], [9.947, 5.785, 23.895], [8.652, 4.035, 23.523], [8.929, 5.815, 20.213], [0.672, 2.368, 20.339], [4.698, 5.789, 23.91], [2.476, 0.778, 18.875], [2.255, 5.789, 23.954], [9.314, 3.96, 19.691], [8.394, 9.58, 15.988], [0.494, 4.525, 18.793], [4.7, 9.291, 23.904], [6.061, 5.786, 22.431], [8.888, 1.789, 14.833], [0.64, 3.282, 14.732], [4.156, 3.767, 14.713], [9.197, 4.772, 11.075], [3.165, 1.779, 16.386], [5.347, 2.777, 12.212], [7.133, 2.205, 15.556], [4.774, 4.049, 19.959], [2.306, 5.151, 13.466], [7.484, 6.715, 16.3], [6.107, 9.971, 13.686], [7.885, 10.26, 13.322], [7.086, 5.071, 16.861], [3.828, 8.276, 11.33], [9.345, 9.97, 14.512], [3.418, 8.28, 19.602], [5.665, 5.704, 20.215], [4.198, 3.534, 16.562], [5.668, 9.122, 15.371], [0.44, 2.037, 17.787], [5.127, 7.836, 17.56], [0.244, 5.822, 15.446], [6.193, 1.321, 14.444], [0.496, 10.483, 15.121], [0.535, 4.964, 13.886]]}, "structure_after_r2SCAN": {"cell_angstrom": [10.5, 10.5, 29.0], "elements": "Si Si O O Si O Si O Si Si O O O O O O Si O O Si O O Si O O O O O Si O O O O Si O O Si Si O O Si O Si Si O O Si Si O O O O O O Si O O O O O O O Si O O Si O Si Si O O Si O O O Hf Hf O Hf Hf O Hf Hf O O O O O O Hf O O O O O O O O O Hf Hf O O O Hf Hf O O O Hf O O O O Hf O Hf O O Hf Hf O Hf Hf Hf Hf O O O O O Hf O Hf O O O O O Hf O O O Hf O O O Ti O O Ti Ti O O Ta O Ti O Ti O O Ta O O O O O O Ti", "tags": "1010111100011110001000011011000000011001111000111010100111000110000100011122122211121221221112212221211211121222212111221211212111222211212111221111111111111111111111111", "positions_angstrom": [[10.262, 2.508, 13.815], [3.743, 7.962, 6.081], [10.166, 6.052, 12.409], [6.683, 7.696, 7.976], [2.858, 8.614, 12.469], [1.225, 7.815, 9.367], [5.592, 8.336, 11.057], [2.704, 5.598, 9.144], [7.82, 4.75, 7.134], [2.595, 2.684, 7.41], [5.491, 1.182, 6.247], [2.15, 10.022, 12.141], [5.175, 5.323, 12.571], [4.85, 0.324, 12.757], [5.987, 9.646, 10.152], [7.615, 5.301, 8.652], [2.109, 6.927, 8.39], [10.08, 1.79, 8.247], [6.139, 6.964, 10.347], [6.416, 6.373, 8.86], [4.412, 10.348, 8.209], [3.906, 3.559, 7.73], [4.159, 0.345, 6.673], [10.055, 8.465, 13.584], [6.318, 8.52, 12.486], [9.396, 4.462, 6.971], [2.77, 2.006, 12.227], [4.326, 1.192, 10.387], [6.806, 7.455, 6.364], [1.114, 6.364, 7.258], [6.284, 1.548, 8.744], [2.072, 2.208, 8.847], [2.573, 7.153, 5.229], [4.028, 4.717, 8.85], [5.128, 5.672, 8.198], [10.362, 3.489, 10.206], [10.1, 7.646, 9.45], [6.64, 1.864, 7.178], [7.368, 5.939, 6.109], [3.521, 4.576, 19.758], [1.531, 0.961, 11.944], [9.814, 3.772, 12.889], [10.513, 7.68, 12.263], [9.496, 8.738, 6.436], [3.752, 9.564, 5.781], [1.523, 3.654, 6.737], [4.346, 1.628, 11.931], [0.553, 2.19, 9.466], [4.795, 4.249, 10.208], [0.493, 5.216, 5.041], [7.425, 4.457, 11.278], [6.892, 3.44, 6.901], [0.268, 1.252, 12.931], [9.544, 8.254, 7.997], [1.056, 6.641, 5.666], [9.657, 6.108, 9.84], [9.828, 8.349, 10.918], [0.766, 1.006, 10.529], [3.296, 7.754, 7.645], [2.926, 1.389, 6.52], [8.011, 1.134, 6.781], [1.633, 7.577, 12.244], [4.174, 5.209, 13.837], [10.473, 7.84, 5.484], [5.292, 7.533, 5.748], [9.605, 1.288, 6.753], [10.063, 10.273, 6.371], [5.311, 0.413, 9.403], [0.107, 3.94, 6.033], [7.954, 8.522, 5.894], [10.096, 2.412, 5.644], [5.795, 4.241, 11.509], [4.47, 2.794, 18.466], [7.439, 4.081, 15.243], [2.363, 4.109, 22.023], [9.082, 0.608, 23.405], [1.772, 0.778, 16.505], [5.081, 7.614, 21.829], [3.836, 0.61, 23.414], [6.496, 2.36, 22.304], [6.042, 2.227, 16.701], [2.2, 8.755, 18.48], [1.39, 5.835, 17.157], [10.333, 4.112, 21.818], [9.068, 1.978, 19.459], [10.332, 0.611, 21.822], [5.132, 2.363, 23.781], [6.449, 9.412, 20.276], [5.081, 0.614, 21.826], [1.249, 5.86, 22.304], [0.776, 10.069, 17.764], [7.852, 7.799, 18.709], [8.665, 4.404, 17.868], [10.33, 7.611, 21.819], [2.362, 7.612, 22.024], [6.557, 10.544, 17.988], [10.38, 2.363, 23.778], [7.94, 9.361, 23.828], [7.939, 5.856, 23.833], [7.374, 8.58, 16.909], [6.496, 9.36, 22.306], [5.752, 4.863, 17.393], [4.522, 6.298, 14.976], [2.689, 2.36, 23.84], [9.628, 7.79, 19.749], [10.728, 0.665, 19.44], [2.691, 7.315, 16.972], [2.69, 9.361, 23.839], [1.061, 9.31, 20.168], [3.834, 7.61, 23.416], [7.611, 0.61, 22.013], [5.082, 4.118, 21.829], [2.361, 0.61, 22.026], [3.397, 9.808, 16.867], [1.249, 2.36, 22.308], [6.396, 2.413, 20.167], [5.661, 7.733, 19.53], [0.603, 7.312, 18.44], [10.381, 9.356, 23.779], [9.085, 7.606, 23.405], [2.389, 3.041, 18.772], [7.938, 2.358, 23.827], [7.465, 0.658, 19.69], [4.645, 0.83, 17.726], [1.248, 9.359, 22.307], [4.197, 8.085, 15.756], [7.612, 4.11, 22.014], [2.871, 4.38, 17.028], [3.415, 8.595, 13.985], [9.093, 9.91, 19.61], [7.608, 7.608, 22.021], [3.834, 4.11, 23.415], [10.38, 5.857, 23.776], [9.084, 4.107, 23.403], [9.304, 5.878, 20.107], [1.08, 2.44, 20.223], [5.131, 5.861, 23.79], [2.896, 0.894, 18.803], [2.688, 5.861, 23.835], [9.722, 4.032, 19.582], [8.721, 9.692, 15.909], [0.918, 4.616, 18.736], [5.133, 9.363, 23.785], [6.494, 5.858, 22.312], [9.212, 1.818, 14.849], [0.976, 3.264, 14.586], [4.479, 3.8, 14.621], [9.313, 4.757, 11.082], [3.564, 1.856, 16.288], [5.453, 2.782, 12.143], [7.446, 2.296, 15.439], [5.202, 4.124, 19.846], [2.585, 5.218, 13.443], [7.85, 6.817, 16.143], [6.406, 10.075, 13.611], [8.188, 10.33, 13.228], [7.507, 5.167, 16.732], [3.993, 8.258, 11.344], [9.659, 10.048, 14.425], [3.81, 8.35, 19.473], [6.086, 5.779, 20.105], [4.59, 3.626, 16.478], [5.976, 9.223, 15.28], [0.887, 2.141, 17.646], [5.499, 7.896, 17.456], [0.524, 5.794, 15.392], [6.526, 1.458, 14.265], [0.836, 10.518, 15.023], [0.81, 4.982, 13.816]]}, "run_times": ["melt and quench of 2 cells with the learned potential PET-MAD, 64 runs (169 atoms): 2,321 to 8,262 s each on 4 vCPUs (AMD EPYC, Intel Xeon).", "r²SCAN relaxation, 128 runs (169 atoms): 108 to 1,834 s each on 16 vCPUs (AMD EPYC, Intel Xeon).", "HSE06 single point, 4 runs (169 atoms): 456 to 996 s each on 16 vCPUs (AMD EPYC, Intel Xeon)."]}